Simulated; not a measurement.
{"formula": "BaCaGa4O8", "space_group": "Imm2", "property": "spontaneous polarisation and its reversal", "method": {"name": "r²SCAN, by the Berry phase along a path from a relaxed non-polar structure, at 0 K", "program": "The DFT code, with our own scripts for that structure, the path, the branch and the barrier", "known_error": "In our tests on 22 ferroelectric phases, the polarisation at 0 K was typically 28% from the one measured at finite temperature and usually too high, by half or more in all five with barriers under 5 meV per atom. At worst it was 6.6 times the measured one in SrBi₂Ta₂O₉ and 3.5 times in Sn₂P₂S₆, or 1.9 and 2.3 times other published values, which we took up only after seeing those misses. No measurement tests the barrier or the field."}, "notes": ["The polarisation is the change from the reference, a non-polar structure halfway to the reversed crystal, on the one branch that the Berry phase follows over 7 points of a path from there to the crystal, which are interpolated and not relaxed. It is the charge that this route carries, and one that moves other atoms, or turns whole molecules, can give another size or the opposite sign.", "The reference was relaxed with its symmetry held, and is given with its own axes, origin and order of sites.", "The shifts of the crystal's sites run from the reference to the crystal, and are measured from the mean of the O atoms.", "The reference is the top of the path. Another route could be easier.", "The ideal field comes from the path's steepest slope of the energy against the polarisation, with the whole crystal turning over at once. Real crystals switch at far lower fields, by moving the walls between domains, if they don't break down first.", "The remaining notes are on the crystal's structure and ground state.", "The gap in r²SCAN is typically 20 to 30% too narrow, by our tests."], "structure": {"cell": {"a": 8.236, "b": 9.186, "c": 5.158}, "sites": [["Ba", "2a", 0, 0, 0], ["Ca", "2b", 0, 0.5, 0.4208], ["Ga", "8e", 0.2084, 0.3326, 0.9496], ["O", "4c", 0.1925, 0, 0.5633], ["O", "4d", 0, 0.3262, 0.0786], ["O", "8e", 0.2047, 0.3345, 0.5917]], "relaxed_in": "r²SCAN", "starting_structure": "a measured one from the Crystallography Open Database"}, "values": {"spontaneous_polarisation_μC_per_cm2": 87.1, "switching_barrier_upper_bound_meV_per_atom": 97.2, "polar_well_depth_upper_bound_meV_per_atom": 97.2, "ideal_switching_field_upper_bound_MV_per_cm": 34.6, "its_components_along_the_axes_μC_per_cm2": {"c": -87.1}, "quanta_between_branches_μC_per_cm2": {"c": 42.4}, "shifts_along_the_polarisation_Å": {"Ba": 0.42, "Ca": 0.83, "Ga": 0.68, "O1": 0.09, "O2": 0.01, "O3": -0.05}, "reference_band_gap_eV": 3.44, "reference_energy_above_the_crystal_meV_per_atom": 97.2, "reference_structure": {"space_group": "Immm", "cell": {"a": 4.175, "b": 8.813, "c": 10.087}, "sites": [["Ba", "2a", 0, 0, 0], ["Ca", "2d", 0.5, 0, 0.5], ["Ga", "8l", 0, 0.2057, 0.3412], ["O", "4h", 0, 0.3122, 0.5], ["O", "4i", 0, 0, 0.3667], ["O", "8l", 0, 0.2811, 0.1697]]}}, "ground_state": {"method": "r²SCAN", "program": "dft", "energy_above_hull_meV_per_atom": 0, "magnetic_order": "none"}, "notes_on_the_results": {"notes": ["The path has a gap at every point that was calculated."]}, "run_times": {"this_property": ["r²SCAN relaxation, 2 runs (14 atoms): 10 s (72 k-points, 2 steps) and 60 s (45 k-points, 16 steps) on 4 vCPUs (AMD EPYC).", "r²SCAN single point (14 atoms, 288 k-points): 11 s on 4 vCPUs (AMD EPYC).", "r²SCAN single point with band energies, 2 runs (14 atoms, 72 k-points): 11 s (bands at 74 k-points) and 12 s (bands at 27 k-points) on 4 vCPUs.", "r²SCAN single point with Berry-phase polarisation, 7 runs (14 atoms, 6×6×6 k-mesh): 30 to 41 s each on 4 vCPUs (AMD EPYC), summing to 4.5 min.", "Together these used 25 vCPU-minutes."]}}